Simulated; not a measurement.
{"formula": "Ca4NiCo3Si8O24", "space_group": "P1", "property": "magnetic ground state among collinear orders", "method": {"name": "r²SCAN+U (U = 2.4 eV on Ni and 2.3 eV on Co)", "program": "dft", "known_error": "On oxides and halides with a U in our tests, it told rightly whether a magnet has a net moment or is an antiferromagnet in 158 of 184, missed measured ordered moments by 0.3 μB on average, and gave an order to 10 of 11 that really have none. Its competing phases and elements may have used any of our builds. Put on one zero, their energies agreed within 0.13 meV per atom in nine of ten, but about one magnetic run in fifty ended in another state."}, "notes": ["The moments are spins alone, and a site's is that within a sphere whose radius is about 0.4 of its atom's shortest bond.", "A label such as Co1 counts that element's sites, in the structure's order.", "In our tests on oxides, the gap in r²SCAN with a U missed measured ones by 0.5 eV on average, and was about as often too wide as too narrow."], "caution": "Some of these results are doubtful; see the notes after them.", "values": {"magnetic_order": "antiferromagnetic", "kind_of_order_is_decided_in_this_method": true, "net_moment_μB_per_formula_unit": 0.0, "site_moments_μB": {"Ni": [1.73, -1.73], "Co1": [2.63, -2.63], "Co2": [2.63, -2.63], "Co3": [2.63, -2.63], "O1": [0.05, -0.05], "O4": [0.05, -0.05], "O5": [0.05, -0.05], "O12": [0.05, -0.05], "O13": [0.05, -0.05], "O16": [0.05, -0.05], "O17": [0.05, -0.05], "O24": [0.05, -0.05]}, "list_of_orders": [{"order": "the ground state's order (spins opposed in none of the Co2–Ni pairs at 3.10 Å, all of the Co1–Ni pairs at 5.64 Å, all of the Co1–Co3 pairs at 5.65 Å and all of the Co2–Co3 pairs at 5.65 Å)", "energy_meV_per_magnetic_atom": -1.9}, {"order": "spins opposed in none of the Co2–Ni pairs at 3.10 Å, none of the Co1–Ni pairs at 5.64 Å, all of the Co1–Co3 pairs at 5.65 Å and all of the Co2–Co3 pairs at 5.65 Å", "energy_meV_per_magnetic_atom": -1.4}, {"order": "spins opposed in none of the Co2–Ni pairs at 3.10 Å, all of the Co1–Ni pairs at 5.64 Å, all of the Co1–Co3 pairs at 5.65 Å and none of the Co2–Co3 pairs at 5.65 Å", "energy_meV_per_magnetic_atom": -1.4}, {"order": "parallel spins", "energy_meV_per_magnetic_atom": 0}, {"order": "spins opposed in all of the Co2–Ni pairs at 3.10 Å, all of the Co1–Ni pairs at 5.64 Å, all of the Co1–Co3 pairs at 5.65 Å and all of the Co2–Co3 pairs at 5.65 Å", "energy_meV_per_magnetic_atom": 0.2}, {"order": "Co opposed to Ni (spins opposed in all of the Co2–Ni pairs at 3.10 Å, all of the Co1–Ni pairs at 5.64 Å, none of the Co1–Co3 pairs at 5.65 Å and none of the Co2–Co3 pairs at 5.65 Å)", "energy_meV_per_magnetic_atom": 0.9}]}, "structure": {"cell": {"a": 5.258, "b": 6.63, "c": 13.252, "alpha": 90.74, "beta": 101.34, "gamma": 101.54}, "sites": [["Ca", "1a", 0, 0, 0], ["Ca", "1a", 0.2006, 0.4046, 0.7027], ["Ca", "1a", 0.4986, 1.0005, 0.5006], ["Ca", "1a", 0.7019, 0.4032, 0.2016], ["Ni", "1a", 0.3963, 0.7937, 0.8971], ["Co", "1a", 0.3041, 0.6094, 0.3045], ["Co", "1a", 0.8038, 0.6095, 0.8054], ["Co", "1a", 0.8964, 0.7947, 0.3975], ["Si", "1a", 0.0606, 0.5082, 0.0407], ["Si", "1a", 0.1421, 0.8975, 0.6623], ["Si", "1a", 0.235, 0.0814, 0.2536], ["Si", "1a", 0.4662, 0.3218, 0.9485], ["Si", "1a", 0.5582, 0.5078, 0.5413], ["Si", "1a", 0.6418, 0.8955, 0.1602], ["Si", "1a", 0.7327, 0.0819, 0.7548], ["Si", "1a", 0.9654, 0.3222, 0.4485], ["O", "1a", 0.0619, 0.6747, 0.9537], ["O", "1a", 0.0828, 0.5917, 0.1559], ["O", "1a", 0.1176, 0.8137, 0.547], ["O", "1a", 0.1467, 0.7322, 0.7497], ["O", "1a", 0.2331, 0.9086, 0.3372], ["O", "1a", 0.2699, 0.3331, 0.5174], ["O", "1a", 0.2897, 0.3692, 0.0361], ["O", "1a", 0.3347, 0.0909, 0.9069], ["O", "1a", 0.3673, 0.3123, 0.2948], ["O", "1a", 0.4122, 0.0336, 0.1663], ["O", "1a", 0.4294, 0.0732, 0.6855], ["O", "1a", 0.4663, 0.4975, 0.8661], ["O", "1a", 0.5565, 0.6742, 0.4545], ["O", "1a", 0.5827, 0.5902, 0.6568], ["O", "1a", 0.6171, 0.8139, 0.0446], ["O", "1a", 0.644, 0.7295, 0.2472], ["O", "1a", 0.7278, 0.9071, 0.8376], ["O", "1a", 0.7717, 0.334, 0.0167], ["O", "1a", 0.7885, 0.3701, 0.5359], ["O", "1a", 0.8326, 0.0914, 0.4073], ["O", "1a", 0.8673, 0.3122, 0.7966], ["O", "1a", 0.9104, 0.0338, 0.6677], ["O", "1a", 0.9306, 0.0702, 0.1845], ["O", "1a", 0.9674, 0.4956, 0.3652]], "relaxed_in": "r²SCAN+U (U = 2.4 eV on Ni and 2.3 eV on Co)", "starting_structure": "a calculated one from the Materials Project"}, "ground_state": {"method": "r²SCAN+U", "program": "dft", "energy_above_hull_meV_per_atom": 0}, "notes_on_the_results": {"notes": ["By their coarse meshes of k-points, the list's energies can be several meV off.", "Spins are parallel out to 5.26 Å, and opposed in all of the Co1–Ni pairs at 5.64 Å and in all of the Co1–Co3 pairs at 5.65 Å. The spins form alternating (0 1 −2) layers, 4.7 Å apart.", "This is the lowest state found from 37 collinear starts. The list's distances and energies, per Ni or Co atom, are from rougher runs with fewer k-points, on the structure relaxed from parallel spins. With the full k-points, and relaxed only where that promised a gain, this state lies 1.9 meV per Ni or Co atom below parallel spins. Relaxing this order promised next to no gain, so its structure is the one to which the parallel start relaxed. The list leaves out further states, from −0.9 up.", "The electrons with a U may settle in several states, and this is the lowest that a search found in this cell."]}}